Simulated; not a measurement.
{"film": "W", "face": "W(110)", "precursor": "W(C6H6)2", "co_reactants": ["HCHO"], "abbreviations": {"C6H6": "benzene, C6H6"}, "about": "A calculated cycle of thermal atomic layer deposition (ALD), in growth on one face of the film itself, so it says nothing of nucleation on another material. Its values are calculated, and use a measurement only where they say so. The precursor and the process may never have been tried, and volatility wasn't calculated. * marks an adsorbed species, (g) a gas and (s) a solid. Formulas show which atoms are joined, and no multiple bonds.", "caveat": "In rev-vdW-DF2's tests of this slab with Cl, CO and an adatom, a finer k-mesh than the energies' moved an energy of adsorption by up to 0.04 eV (2.1%), a wider cell (where the site was the same) by 0.010 eV (0.5%), and more held layers by 0.02 eV (0.8%), where the percentages are of those energies' mean size.", "series": ["Thermal ALD on W(110) with HCHO, in which the metal's precursor changes", "Thermal ALD on W(110) from W(C6H6)2, in which the co-reactant changes", "Thermal ALD from W(C6H6)2 and HCHO, in which the film or its face changes"], "conditions": "W(C6H6)2 at 10 Pa for 2 s, then HCHO at 100 Pa for 10 s, each followed by 5 s in vacuum.", "method": {"slab": "The slab was cut from the crystal at rev-vdW-DF2's lattice (a = 3.172 Å), and is 6.7 Å thick, with its lowest 50% of atoms held.", "dft": "Plane-wave PAW DFT in our DFT code. Each adsorbed fragment and each step was calculated alone on a slab about 11 to 14 Å wide. Learned potentials proposed poses and paths, and rev-vdW-DF2 gave the structures and the adsorbates' harmonic vibrations. r²SCAN+rVV10, optB88-vdW and RPBE are single points on those. optB88-vdW is close kin to rev-vdW-DF2, so their agreement shows little. RPBE has no dispersion, and can leave a molecule unbound on those structures, which acts as a false barrier to its landing, so its kinetics means little for bulky precursors.", "network": "The steps were listed by rule: the loss of each ligand, the scissions of small fragments, chosen transfers of H and of ligands, and the ways to volatile products. A step outside that list may be faster. A metal complex or silane that any of our cycles doses is taken only in the pose in which it lands, even where a step makes it on the face. Some have a form that is lower by 0.2 to about 2 eV, so such a step can be far too slow. A larger ligand breaks down only by the one or two routes that a rough search with the learned potential PET-MAD found easiest, and takes H in one order. That choice matters: for one Ru precursor, adding other cycles' carbon fragments cut the growth 7 to 600 times, and the precursor's own deposition thousands of times.", "rates": "Harmonic transition-state theory, on the adsorbates' own modes less a saddle's lowest, with those under 50 cm⁻¹ raised to that, and ideal gases with their full entropy. There's no tunnelling, and equivalent paths count once. Diffusion and a molecule's landing in its adsorbed state are assumed to have no barrier. An atom joins or leaves a solid, with no barrier, as a bare adatom. On a flat face a lone one usually lies well above the solid, so the last ligand may leave more easily at a real step or island. A metal atom can also do so with one of the face's O, as at a kink, and in a further run with one halogen. Either can give etching, which may or may not be real. Where DFT's layers of a compound film's own elements, or of Al or Zn, gather into islands, atoms also pass straight between those and the solids, which can speed etching as well as growth, though a step's values are a lone adatom's. Other atoms first have to leave theirs.", "simulation": "Our own mean-field rate equations, with 15 sites a nm² and nothing fitted to measurements, ran from the clean face for up to 100 cycles. Residues can go on building up for thousands, so even a growth that isn't marked as still changing may later fall, or stop. By-products never return, one with a metal, Si or B but no C or H leaves no faster than its vapour pressure in that functional allows (where it isn't also a reactant, and the calculated solids and 100 Pa of O2 can make it up; RPBE's is often many powers of ten above the others', and can give false etching), and the face keeps its structure. In a cycle, residues stay on top and block the face, and a solid that their chemical potentials favour is only noted. The precursor was also run by itself, on the steps that all its cycles on this face share, and once more with its metal's carbides, nitrides, oxides and phosphides free to grow and one atomic layer of the film within reach. Any carbon of its own can also become graphite, with no barrier, in a third such run, and in no other. In those three its own O, and its N except on a nitride, are crowded as its other fragments are. No other solid has a surface of its own, so the model can miss the growth of an oxide that ends a real window. The cycles ended sooner only where they repeated exactly, or were very slow to integrate. Any others are marked as still changing if their deposit varied by over 5% plus 0.005 atoms a nm² in the last 30, unless they swing. A swing's mean can depend on the time steps. Bare foreign adatoms that are under 1e-20 a site name no solid, unless the face also holds islands of them, or bare carbon chains.", "crowding": "A fragment's binding weakens as in DFT's layers of it, or of one with the same two or more atoms other than H, and steeply beyond the densest, which a small cell can make too sharp for a large ligand. Any other, and NH3, is raised by the layer's spreading pressure times its van der Waals footprint, and if it's volatile by at most its binding. Any attraction in DFT's layers is left out, unless single atoms gather into islands. A gas with a calculated vapour pressure counts as volatile above 1e-4 Pa, a sharp switch that can itself start or stop the growth. Only this cycle's own layers lend their curves, so another cycle on this face may crowd the same fragment differently. A molecule that may lie on top of the layer takes almost no room, so one that evaporates slowly can pile up past a layer. A metal complex's saddle is raised as its reactants are, and any other by the mean of its two sides. There are no hydrogen bonds between unlike species, so NH3 and H2O are hindered too much. In 5678 of our rev-vdW-DF2 calculations of a fragment or a saddle in a layer of another, made after this rule was chosen, the mean rise was 0.52 eV, and 0.80 eV by this rule, whose mean error was 0.50 eV (77% of the rises' mean size). 40% of those layers were of O, CO, Cl or F, and 75% on pure metals. A full layer can jam, since a step's products need their whole size in it, which can give a false lack of growth. Growth can be very sensitive to those sizes: making one residue 7% smaller cut one cycle's a hundredfold, and giving fragments that differ only in H their own sizes, in place of one, moved some onsets by over 200 K, in several functionals alike. The model also assumes that H crowds only H, that bare metal atoms crowd only each other, that a co-reactant's own O, N, halogen, Si, B, Al or Zn species crowd only each other (but for O beside a halide or oxide precursor), and that all the rest crowd each other. In DFT's layers those groups do crowd each other. The assumption stands in for a real layer's defects and for reactions on top of it, so the groups' amounts can add up to more than a real face holds. One further run has a single group. Where a layer was calculated in two cells, and its lone fragment binds more strongly in the wider one than in the narrower, that gain is left out, as is any smaller repulsion."}, "checks_against_measurements": ["This model missed our pass mark against published processes (70% of each outcome right, and temperatures within 50 K, better than guessing their median and 75% in order). So did an earlier version, whose cases guided its changes. It ran at its own doses, on flat faces, and is fitted to no case, but wasn't built blind to any. Growth counted, self-limited or not, at any temperature that the paper tried, unless one foreign solid stayed favoured. The figures are rev-vdW-DF2's. Its new cases are too few for a pass. Of 6 processes that grew the metal, it grew it in 3, but all of those are just old cases with one more dose. In 6 that grew an oxide or a nitride, it grew no metal, but nothing else either. For 7 precursors, its temperatures of decomposition were a mean 219 K from the published ones (42% of the absolute temperature; +162 K with its sign), or 120 K (23%; +40 K) if their carbon can become graphite, against 85 K for guessing their median. Many of the published ones are only upper bounds, and one is disputed. On the old cases, which are no test of the changes, it grew the metal in 19 of the 24 that did (RPBE in 4, and rev-vdW-DF2 in 2 if every adsorbate crowds every other), and wrongly in 3 of the 11 that didn't. It was off by 78 K (16%; +58 K) in 18 lowest reported temperatures of growth, against 47 K for guessing, and by 267 K (50%; +255 K) in 8 of decomposition, or 126 K (24%; +37 K) with graphite, against 86 K. Temperatures outside 50 to 650 °C count as those ends, and without graphite 9 of the 15 precursors didn't decompose below 650 °C. Most of the processes that grew the metal burn the ligands of Ru, Rh or Ir, and none confirms the model's growth from a chloride, or of a silicide or an aluminide.", "The model also missed our pass mark on published processes for Co, Cu, Ni, Pt, W and four nitrides, with no silicide or aluminide among them. They were listed beforehand, but the model was then changed after runs on closely related cycles, and a few weren't calculated. In rev-vdW-DF2 it grew the metal in 13 of 15 that did (7 if every adsorbate crowds every other, and 4 in RPBE), though two of those were only a Cu precursor's own decomposition. The count stayed at 13 until more of nitrogen's steps were added, which made it 14, but that came after these results had been seen, so the gain is no test. It grew the metal in just 2 of 12 more that had been set aside as poorer tests. It grew a conducting nitride in 2 of 10 that did, and only from 450 °C. Of 28 that gave an oxide, another nitride or nothing, it wrongly grew the conductor in 11 (4 with that crowding), and nothing in 14. With O₂ or O₃ as the only co-reactant, all 12 processes of Co, Cu, Ni and W really gave oxides, but it gave the metal in 7. It was off by a mean 122 K (23% of the absolute temperature; +89 K with its sign) in 11 lowest reported temperatures of growth, most of all on the nitrides, against 79 K for guessing their median. In 11 temperatures of decomposition, many only bounds and none on Cu or Ni, it was off by 264 K (51%; +264 K), or 135 K (26%; +84 K) with graphite, against 66 K. Those figures count as 650 °C the 2 that didn't grow below that, and the 7 that didn't decompose (1 with graphite).", "Against the tabulated enthalpies of 26 whole reactions of 12 precursors (halides, carbonyls and RuO₄), for each molecule of precursor, the mean absolute error was 1.57 eV (47% of the mean size) in rev-vdW-DF2, 1.59 (47%) in r²SCAN+rVV10, 1.94 (57%) in optB88-vdW and 1.76 (52%) in RPBE. Every one was too far uphill in every method, so the methods' spread doesn't show this error. VASP repeated three of them in all but RPBE, and was a further 0.05 to 0.36 eV uphill (2% to 13% of the error). In rev-vdW-DF2, 93 differences between them of over 0.3 eV (5.1 on average) were 15% off, and 95% had the right sign. So rev-vdW-DF2 missed our pass mark (0.5 eV and 15%). For 3 that burn two precursors' ligands, the mean absolute error was 5.53 eV (8.9% of the mean size) in rev-vdW-DF2, 4.46 (7.1%) in r²SCAN+rVV10, 5.67 (9.1%) in optB88-vdW and 4.88 (7.8%) in RPBE. So rev-vdW-DF2 missed our pass mark (the same).", "Against 15 barriers of small molecules on Ru, Rh, Ir and NiAl, derived from measurements (three are those of functionals that match molecular beams, one of them RPBE), the mean absolute error was 0.41 eV (46% of the mean size) in rev-vdW-DF2, 0.50 (55%) in r²SCAN+rVV10, 0.35 (39%) in optB88-vdW and 0.16 (18%) in RPBE. On average rev-vdW-DF2 put the 7 from the gas 0.56 eV (77%) too low, the 5 splittings on the surface 0.29 eV (31%) too low and the 3 recombinations 0.28 eV (22%) too high. In rev-vdW-DF2, 29 differences between them of over 0.2 eV (0.87 on average) were 58% off, and 86% had the right sign. So rev-vdW-DF2 missed our pass mark (0.2 eV and 25%, with differences under 50% off and 85% right in sign). RPBE met it. Trends between faces are barely tested. No measured case had a halogen, a precursor or a large ligand, or was on Mo or a silicide.", "Against 9 binding energies of H, O and small molecules on Ru, Rh and Ir, derived from measurements, the mean absolute error was 0.33 eV (29% of the mean size) in rev-vdW-DF2, 0.49 (43%) in r²SCAN+rVV10, 0.33 (29%) in optB88-vdW and 0.29 (25%) in RPBE. In rev-vdW-DF2, all of them were too strong. RPBE's error is mostly that of NH₃ and two alkanes, which it binds too weakly or not at all. In rev-vdW-DF2, 7 differences between them of over 0.2 eV (0.61 on average) were 25% off, and 100% had the right sign. So rev-vdW-DF2 missed our pass mark (0.2 eV and 25%, with differences under 50% off and 85% right in sign). Trends between faces are barely tested. No measured case had a halogen, a precursor or a large ligand, or was on Mo or a compound."], "this_network": {"fragments": 59, "steps": {"with a saddle": 81, "with an estimated top": 2}, "layers": 11}, "how_steps_are_given": "Each functional's list is the reaction energy and the barrier (electronic, in eV), and log10 of the rate constant per second at 200, 300 and 400 °C. All are for the bare face, and count from reactants that lie apart, so crowding changes them. A rate is the constant times each reactant's coverage, and a landing's is for one site at its dose's pressure. The bonds and the prefactor are rev-vdW-DF2's, and the prefactor goes with the electronic barrier at 300 °C. The lists of fastest steps rank only scissions, chosen transfers and desorption, and not additions or most other reverse steps, which may be faster.", "cycle": {"simulation": "rev-vdW-DF2's at 475 °C", "outcome": "self-limited growth, with solid WC favoured", "its last cycle's balance for each W atom, to two figures, without traces but with side reactions, which an endless supply of gas can make huge": "W(C6H6)2(g) + 2.4e+06 HCHO(g) → W(s) + 0.95 C6H6(g) + 14 CO2(g) + 9.8 C2H2(g) + 2.4e+06 CO(g) + 2.4e+06 H2(g)", "doubt": "For its gases to leave at 475 °C, the model's crowding has to weaken their binding: C2H2's by at least 1.8 eV. On a real face they may stay, or react in another way.", "route": "One closed route along that cycle's net flows, for one unit of W. Others run beside it, so its net reaction needn't be the balance.", "net": {"reaction": "W(C6H6)2(g) + 6 HCHO(g) → W(s) + 6 C2H2(g) + 6 CO(g) + 6 H2(g)", "electronic energy, and free energy at 200, 300 and 400 °C with each gas at 1 bar, in eV": {"rev-vdW-DF2": [14.29, 4.93, 3.3, 1.65], "r²SCAN+rVV10": [15.1, 5.74, 4.11, 2.46], "optB88-vdW": [13.63, 4.26, 2.63, 0.98], "RPBE": [12.44, 3.07, 1.44, -0.21]}, "agreement": "The functionals agree on the sign at 300 °C, where they differ by up to 2.67 eV, or 93% of its mean size.", "by_other_methods": {"about": "Enthalpy at 298 K, partly from measurement. The gases and the solid's free atoms are in each method, in Gaussians, with rev-vdW-DF2's vibrations. The atoms condense by their elements' measured enthalpies of sublimation (CRC Handbook, 2000), and a compound forms from its elements in rev-vdW-DF2. It has no spin–orbit coupling, whose lowering of a heavy atom would put deposition further downhill. No rate or simulation uses it. Against the tabulated enthalpies of 12 reductions of gaseous halides and oxides by H₂, the mean absolute error was 0.46 eV (20% of the mean size) in ωB97M-V, 0.55 (23%) in ωB97M(2) and 0.35 (15%) in CCSD(T). So ωB97M-V missed our pass mark (0.5 eV and 15%). On the 26 reactions by which the slabs' methods were checked, the mean absolute error was 0.72 eV (21% of the mean size) in ωB97M-V, 0.85 (25%) in ωB97M(2) and 0.32 (9.4%) in CCSD(T). On the 3 that burn ligands, the mean absolute error was 1.68 eV (2.7% of the mean size) in ωB97M-V, 1.68 (2.7%) in ωB97M(2) and 0.32 (2.1%) in CCSD(T) (on the 1 that gave a value). No scored case had Rh or Ir.", "enthalpy_at_25_°C_eV": {"CCSD(T)": 10.17, "ωB97M-V": 10.31, "ωB97M(2)": 11.17}}}, "doses": [{"dose": "W(C6H6)2", "sum": "W(C6H6)2(g) → W(s) + 6 H2(g) + 4 C2* + 4 C*", "steps": [{"step": "W(C6H6)2(g) → W(C6H6)2*", "rev-vdW-DF2": [-1.89, 0.0, 3.6, 3.6, 3.6], "r²SCAN+rVV10": [-2.2, 0.0, 3.6, 3.6, 3.6], "optB88-vdW": [-1.69, 0.0, 3.6, 3.6, 3.6], "RPBE": [-0.03, 0.0, 1.2, 1.1, 1.2]}, {"step": "W(C6H6)2* → W(cyclo[CCHCHCHCHCH])(C6H6)* + H*", "rev-vdW-DF2": [-4.67, 0.62, 7.3, 8.2, 8.9], "r²SCAN+rVV10": [-5.17, 0.58, 7.7, 8.6, 9.2], "optB88-vdW": [-4.54, 0.68, 6.7, 7.7, 8.4], "RPBE": [-3.76, 0.66, 7.0, 7.9, 8.6], "bonds_at_the_saddle": "C–H 1.58 Å", "log10_prefactor": 13.7}, {"step": "W(cyclo[CCHCHCHCHCH])(C6H6)* → W(C6H6)* + cyclo[CCHCHCHCHCH]*", "rev-vdW-DF2": [0.29, 0.99, 2.4, 4.4, 5.8], "r²SCAN+rVV10": [0.24, 1.16, 0.7, 3.0, 4.6], "optB88-vdW": [0.33, 0.84, 4.1, 5.8, 7.0], "RPBE": [0.33, 0.49, 7.8, 8.9, 9.6], "bonds_at_the_saddle": "W–C 3.14 Å", "log10_prefactor": 13.2}, {"step": "W(C6H6)* → W(cyclo[CCHCHCHCHCH])* + H*", "rev-vdW-DF2": [-0.55, 0.86, 5.7, 7.1, 8.0], "r²SCAN+rVV10": [-0.67, 0.93, 4.9, 6.4, 7.5], "optB88-vdW": [-0.53, 0.89, 5.3, 6.8, 7.8], "RPBE": [-0.56, 0.9, 5.3, 6.8, 7.8], "bonds_at_the_saddle": "C–H 1.68 Å", "log10_prefactor": 14.7}, {"step": "W(cyclo[CCHCHCHCHCH])* → W* + cyclo[CCHCHCHCHCH]*", "rev-vdW-DF2": [0.47, 0.81, 4.3, 5.8, 6.9], "r²SCAN+rVV10": [0.5, 0.92, 3.1, 4.8, 6.1], "optB88-vdW": [0.39, 0.72, 5.2, 6.6, 7.6], "RPBE": [0.34, 0.76, 4.8, 6.3, 7.3], "bonds_at_the_saddle": "W–C 2.65 Å", "log10_prefactor": 12.9}, {"step": "cyclo[CCHCHCHCHCH]* → CHCHCHCHCCH*", "times": "2", "rev-vdW-DF2": [-1.36, 0.68, 6.4, 7.5, 8.3], "r²SCAN+rVV10": [-1.63, 0.62, 7.0, 8.0, 8.8], "optB88-vdW": [-1.19, 0.76, 5.5, 6.8, 7.7], "RPBE": [-1.3, 0.73, 5.8, 7.0, 7.9], "bonds_at_the_saddle": "C–C 1.99 Å", "log10_prefactor": 13.5}, {"step": "CHCHCHCHCCH* → CHCCHCHCCH* + H*", "times": "2", "rev-vdW-DF2": [-1.1, 0.47, 8.9, 9.7, 10.2], "r²SCAN+rVV10": [-1.24, 0.48, 8.9, 9.7, 10.2], "optB88-vdW": [-1.13, 0.5, 8.7, 9.5, 10.0], "RPBE": [-1.23, 0.54, 8.2, 9.1, 9.8], "bonds_at_the_saddle": "C–H 1.46 Å", "log10_prefactor": 13.9}, {"step": "CHCCHCHCCH* → CHCCHCHC* + CH*", "times": "2", "rev-vdW-DF2": [-0.09, 1.0, 3.0, 4.8, 6.1], "r²SCAN+rVV10": [-0.24, 0.99, 3.1, 4.9, 6.2], "optB88-vdW": [-0.05, 1.05, 2.4, 4.3, 5.7], "RPBE": [-0.01, 1.13, 1.5, 3.6, 5.0], "bonds_at_the_saddle": "C–C 2.05 Å", "log10_prefactor": 13.6}, {"step": "CHCCHCHC* → CCHCHC* + CH*", "times": "2", "rev-vdW-DF2": [-0.34, 0.93, 4.2, 5.8, 7.0], "r²SCAN+rVV10": [-0.53, 0.94, 4.1, 5.8, 6.9], "optB88-vdW": [-0.33, 0.95, 4.0, 5.7, 6.9], "RPBE": [-0.42, 0.95, 4.0, 5.7, 6.9], "bonds_at_the_saddle": "C–C 2.03 Å", "log10_prefactor": 14.0}, {"step": "CCHCHC* → CCHCC* + H*", "times": "2", "rev-vdW-DF2": [-0.03, 0.98, 3.6, 5.2, 6.4], "r²SCAN+rVV10": [-0.11, 1.03, 3.1, 4.8, 6.0], "optB88-vdW": [0.05, 1.07, 2.7, 4.5, 5.7], "RPBE": [0.05, 1.08, 2.6, 4.4, 5.6], "bonds_at_the_saddle": "C–H 1.41 Å", "log10_prefactor": 13.9}, {"step": "CCHCC* → CHC* + C2*", "times": "2", "rev-vdW-DF2": [-1.31, 0.26, 10.4, 10.8, 11.1], "r²SCAN+rVV10": [-1.62, 0.16, 11.5, 11.7, 11.9], "optB88-vdW": [-1.29, 0.31, 9.8, 10.4, 10.7], "RPBE": [-1.33, 0.33, 9.7, 10.2, 10.6], "bonds_at_the_saddle": "C–C 1.80 Å", "log10_prefactor": 13.1}, {"step": "CHC* → C2* + H*", "times": "2", "rev-vdW-DF2": [-0.15, 1.0, 3.8, 5.5, 6.7], "r²SCAN+rVV10": [-0.28, 1.04, 3.5, 5.2, 6.4], "optB88-vdW": [-0.13, 1.04, 3.5, 5.2, 6.4], "RPBE": [-0.12, 1.08, 3.0, 4.9, 6.1], "bonds_at_the_saddle": "C–H 1.61 Å", "log10_prefactor": 14.3}, {"step": "CH* → C* + H*", "times": "4", "rev-vdW-DF2": [0.11, 1.28, 0.6, 2.8, 4.4], "r²SCAN+rVV10": [0.01, 1.27, 0.7, 2.9, 4.4], "optB88-vdW": [0.17, 1.33, 0.1, 2.3, 4.0], "RPBE": [0.25, 1.32, 0.2, 2.5, 4.1], "bonds_at_the_saddle": "C–H 1.58 Å", "log10_prefactor": 14.1}, {"step": "2 H* → H2*", "times": "6", "rev-vdW-DF2": [1.03, 1.07, 2.5, 4.6, 6.0], "r²SCAN+rVV10": [1.21, 1.23, 0.6, 3.0, 4.8], "optB88-vdW": [1.0, 1.05, 2.8, 4.7, 6.1], "RPBE": [1.01, 1.06, 2.7, 4.7, 6.1], "bonds_at_the_saddle": "H–H 1.05 Å", "log10_prefactor": 14.0}, {"step": "H2* → H2(g)", "times": "6", "rev-vdW-DF2": [0.43, 0.43, 10.3, 11.0, 11.5], "r²SCAN+rVV10": [0.58, 0.58, 8.8, 9.7, 10.4], "optB88-vdW": [0.37, 0.37, 11.0, 11.5, 11.9], "RPBE": [0.25, 0.25, 12.2, 12.6, 12.8], "log10_prefactor": 14.8}, {"step": "W* → W(s)", "reaction_energy_eV": {"rev-vdW-DF2": -1.3, "r²SCAN+rVV10": -1.36, "optB88-vdW": -1.22, "RPBE": -1.2}}]}, {"dose": "HCHO", "sum": "6 HCHO(g) + 4 C2* + 4 C* → 6 C2H2(g) + 6 CO(g)", "steps": [{"step": "HCHO(g) → HCHO*", "times": "6", "rev-vdW-DF2": [-2.47, 0.0, 5.2, 5.1, 5.1], "r²SCAN+rVV10": [-2.85, 0.0, 5.2, 5.1, 5.1], "optB88-vdW": [-2.38, 0.0, 5.2, 5.1, 5.1], "RPBE": [-1.67, 0.0, 5.2, 5.1, 5.1]}, {"step": "HCHO* → HCO* + H*", "times": "6", "rev-vdW-DF2": [-0.59, 0.33, 10.6, 11.0, 11.4], "r²SCAN+rVV10": [-0.68, 0.34, 10.5, 11.0, 11.4], "optB88-vdW": [-0.57, 0.37, 10.2, 10.7, 11.1], "RPBE": [-0.58, 0.35, 10.4, 10.9, 11.3], "bonds_at_the_saddle": "C–H 1.61 Å", "log10_prefactor": 14.0}, {"step": "HCO* → CH* + O*", "times": "6", "rev-vdW-DF2": [-1.98, 0.18, 11.6, 11.9, 12.1], "r²SCAN+rVV10": [-2.2, 0.19, 11.4, 11.7, 12.0], "optB88-vdW": [-1.98, 0.15, 11.8, 12.1, 12.3], "RPBE": [-1.97, 0.18, 11.5, 11.8, 12.1], "bonds_at_the_saddle": "C–O 1.81 Å", "log10_prefactor": 13.4}, {"step": "C2* + O* → CCO*", "times": "4", "rev-vdW-DF2": [2.29, 2.89, -17.4, -12.1, -8.3], "r²SCAN+rVV10": [2.57, 3.2, -20.7, -14.8, -10.6], "optB88-vdW": [2.31, 2.9, -17.4, -12.1, -8.3], "RPBE": [2.12, 2.87, -17.2, -11.9, -8.1], "bonds_at_the_saddle": "C–O 1.58 Å", "log10_prefactor": 13.4}, {"step": "CCO* → CO* + C*", "times": "4", "rev-vdW-DF2": [-0.27, 0.83, 4.9, 6.5, 7.6], "r²SCAN+rVV10": [-0.43, 0.89, 4.3, 6.0, 7.1], "optB88-vdW": [-0.26, 0.77, 5.6, 7.0, 8.0], "RPBE": [-0.22, 0.62, 7.2, 8.3, 9.2], "bonds_at_the_saddle": "C–C 1.76 Å", "log10_prefactor": 13.8}, {"step": "CH* + C* → CHC*", "times": "6", "rev-vdW-DF2": [0.09, 1.43, -2.2, 0.4, 2.3], "r²SCAN+rVV10": [0.22, 1.57, -3.8, -0.8, 1.2], "optB88-vdW": [0.07, 1.4, -1.9, 0.7, 2.5], "RPBE": [0.01, 1.34, -1.3, 1.2, 3.0], "bonds_at_the_saddle": "C–C 2.01 Å", "log10_prefactor": 13.0}, {"step": "CHC* + H* → C2H2*", "times": "6", "rev-vdW-DF2": [0.01, 1.15, 1.4, 3.6, 5.1], "r²SCAN+rVV10": [0.11, 1.32, -0.4, 2.1, 3.8], "optB88-vdW": [-0.02, 1.16, 1.4, 3.5, 5.0], "RPBE": [-0.02, 1.19, 1.0, 3.2, 4.8], "bonds_at_the_saddle": "C–H 1.66 Å", "log10_prefactor": 13.7}, {"step": "C2H2* → C2H2(g)", "times": "6", "rev-vdW-DF2": [4.53, 4.53, -30.6, -22.2, -16.4], "r²SCAN+rVV10": [5.02, 5.02, -35.8, -26.5, -20.1], "optB88-vdW": [4.32, 4.32, -28.4, -20.5, -14.9], "RPBE": [3.84, 3.84, -23.3, -16.2, -11.3], "log10_prefactor": 17.6}, {"step": "C* + O* → CO*", "times": "2", "rev-vdW-DF2": [1.85, 2.49, -13.0, -8.4, -5.2], "r²SCAN+rVV10": [2.06, 2.76, -15.9, -10.8, -7.2], "optB88-vdW": [1.81, 2.45, -12.6, -8.0, -4.9], "RPBE": [1.53, 2.36, -11.6, -7.2, -4.2], "bonds_at_the_saddle": "C–O 1.88 Å", "log10_prefactor": 13.5}, {"step": "CO* → CO(g)", "times": "6", "rev-vdW-DF2": [2.05, 2.05, -5.1, -1.4, 1.2], "r²SCAN+rVV10": [2.33, 2.33, -8.1, -3.9, -1.0], "optB88-vdW": [1.95, 1.95, -4.0, -0.5, 1.9], "RPBE": [1.52, 1.52, 0.5, 3.2, 5.1], "log10_prefactor": 16.6}]}]}, "competing_reactions": {"fastest_steps_of_each_reactant_and_ligand": {"W(C6H6)2*": [{"step": "W(C6H6)2* → W(cyclo[CCHCHCHCHCH])(C6H6)* + H*", "values": "as above"}, {"step": "W(C6H6)2* → W(C6H6)* + C6H6*", "note": "Its top isn't a converged saddle, but is held where a learned potential's was.", "rev-vdW-DF2": [-4.34, 2.4, 4.0, 5.1], "r²SCAN+rVV10": [-4.84, 0.85, 3.0, 4.5, 5.5], "optB88-vdW": [-4.17, 0.89, 2.6, 4.1, 5.2], "RPBE": [-3.4, 0.77, 3.9, 5.2, 6.2], "log10_prefactor": 12.0}, {"step": "W(C6H6)2* → W(C6H6)2(g)", "rev-vdW-DF2": [1.89, 1.89, -4.3, -0.8, 1.7], "r²SCAN+rVV10": [2.2, 2.2, -7.7, -3.6, -0.7], "optB88-vdW": [1.69, 1.69, -2.2, 1.0, 3.2], "RPBE": [0.03, 0.03, 13.0, 13.1, 13.1], "log10_prefactor": 15.8}], "HCHO*": [{"step": "HCHO* → HCO* + H*", "values": "as above"}, {"step": "HCHO* → CH2* + O*", "rev-vdW-DF2": [-1.69, 0.31, 10.3, 10.8, 11.2], "r²SCAN+rVV10": [-1.81, 0.35, 9.9, 10.5, 10.9], "optB88-vdW": [-1.68, 0.29, 10.4, 10.9, 11.3], "RPBE": [-1.63, 0.32, 10.2, 10.7, 11.1], "bonds_at_the_saddle": "C–O 1.86 Å", "log10_prefactor": 13.5}, {"step": "HCHO* → HCHO(g)", "rev-vdW-DF2": [2.47, 2.47, -8.6, -4.1, -1.0], "r²SCAN+rVV10": [2.85, 2.85, -12.6, -7.4, -3.8], "optB88-vdW": [2.38, 2.38, -7.6, -3.3, -0.3], "RPBE": [1.67, 1.67, 0.0, 3.0, 5.1], "log10_prefactor": 17.6}], "C6H6*": [{"step": "C6H6* → cyclo[CCHCHCHCHCH]* + H*", "rev-vdW-DF2": [-0.04, 0.84, 5.8, 7.1, 8.1], "r²SCAN+rVV10": [-0.09, 5.1, 6.5, 7.6], "optB88-vdW": [-0.04, 0.87, 5.5, 6.9, 7.9], "RPBE": [-0.03, 0.89, 5.3, 6.7, 7.7], "bonds_at_the_saddle": "C–H 1.68 Å", "log10_prefactor": 14.5}, {"step": "C6H6* → CHCHCHCHCHCH*", "rev-vdW-DF2": [-0.45, 0.97, 3.1, 4.8, 6.0], "r²SCAN+rVV10": [-0.64, 0.99, 2.8, 4.6, 5.8], "optB88-vdW": [-0.32, 1.0, 2.7, 4.5, 5.7], "RPBE": [-0.34, 1.0, 2.7, 4.4, 5.7], "bonds_at_the_saddle": "C–C 1.96 Å", "log10_prefactor": 13.3}, {"step": "C6H6* → C6H6(g)", "rev-vdW-DF2": [2.53, 2.53, -10.4, -5.7, -2.4], "r²SCAN+rVV10": [2.95, 2.95, -14.9, -9.3, -5.5], "optB88-vdW": [2.29, 2.29, -7.8, -3.5, -0.6], "RPBE": [0.97, 0.97, 6.2, 8.0, 9.3], "log10_prefactor": 16.6}]}, "the_precursor_alone": {"about": "One dose and purge of the precursor on the clean face at 400 °C, in rev-vdW-DF2's simulation.", "gases_given_off_less_taken_up_per_nm2": {"H2(g)": 7.0, "W(C6H6)2(g)": -1.5, "C6H6(g)": 0.73}, "left_on_each_nm2": {"C2*": 7.0}, "one_of_its_routes": "W(C6H6)2(g) → W(s) + C6H6(g) + 3 H2(g) + 3 C2*", "steps": [{"step": "W(C6H6)2(g) → W(C6H6)2*", "values": "as above"}, {"step": "W(C6H6)2* → W(cyclo[CCHCHCHCHCH])(C6H6)* + H*", "values": "as above"}, {"step": "W(cyclo[CCHCHCHCHCH])(C6H6)* → W(C6H6)* + cyclo[CCHCHCHCHCH]*", "values": "as above"}, {"step": "W(C6H6)* → W* + C6H6*", "rev-vdW-DF2": [-0.04, 0.43, 8.0, 8.9, 9.5], "r²SCAN+rVV10": [-0.08, 0.52, 6.9, 8.0, 8.8], "optB88-vdW": [-0.1, 0.33, 9.0, 9.7, 10.2], "RPBE": [-0.19, 0.36, 8.7, 9.5, 10.0], "bonds_at_the_saddle": "W–C 3.37 Å", "log10_prefactor": 12.6}, {"step": "C6H6* → C6H6(g)", "values": "as above"}, {"step": "cyclo[CCHCHCHCHCH]* → CHCHCHCHCCH*", "values": "as above"}, {"step": "CHCHCHCHCCH* → CHCCHCHCCH* + H*", "values": "as above"}, {"step": "CHCCHCHCCH* → CHCCHCHC* + CH*", "values": "as above"}, {"step": "CHCCHCHC* → CCHCHC* + CH*", "values": "as above"}, {"step": "CCHCHC* → CCHCC* + H*", "values": "as above"}, {"step": "CCHCC* → CHC* + C2*", "values": "as above"}, {"step": "CHC* → C2* + H*", "values": "as above"}, {"step": "CH* → C* + H*", "times": "2", "values": "as above"}, {"step": "2 C* → C2*", "rev-vdW-DF2": [-0.17, 1.71, -4.8, -1.7, 0.5], "r²SCAN+rVV10": [-0.07, 1.87, -6.5, -3.1, -0.7], "optB88-vdW": [-0.24, 1.65, -4.1, -1.1, 1.0], "RPBE": [-0.37, 1.5, -2.5, 0.2, 2.2], "bonds_at_the_saddle": "C–C 2.04 Å", "log10_prefactor": 13.4}, {"step": "2 H* → H2*", "times": "3", "values": "as above"}, {"step": "H2* → H2(g)", "times": "3", "values": "as above"}, {"step": "W* → W(s)", "values": "as above"}]}, "by_thermodynamics": {"about": "Each reactant's most favourable overall reaction by itself or with the film, whatever its rate, among the calculated solids and this network's gases, by rev-vdW-DF2's free energy at 300 °C.", "W(C6H6)2": {"reaction": "11 W(s) + W(C6H6)2(g) → 12 WC(s) + 6 H2(g)", "electronic energy, and free energy at 200, 300 and 400 °C with each gas at 1 bar, in eV": {"rev-vdW-DF2": [-8.59, -12.39, -12.88, -13.36], "r²SCAN+rVV10": [-8.09, -11.89, -12.38, -12.86], "optB88-vdW": [-8.11, -11.91, -12.4, -12.88], "RPBE": [-4.4, -8.21, -8.69, -9.18]}, "agreement": "The functionals agree on the sign at 300 °C, where they differ by up to 4.19 eV, or 36% of its mean size."}, "HCHO": {"reaction": "1.362 W(s) + HCHO(g) → 0.02128 W17O47(s) + WC(s) + H2(g)", "electronic energy, and free energy at 200, 300 and 400 °C with each gas at 1 bar, in eV": {"rev-vdW-DF2": [-2.45, -2.29, -2.23, -2.17], "r²SCAN+rVV10": [-2.53, -2.37, -2.31, -2.25], "optB88-vdW": [-2.52, -2.36, -2.3, -2.24], "RPBE": [-1.68, -1.52, -1.45, -1.39]}, "agreement": "The functionals agree on the sign at 300 °C, where they differ by up to 0.86 eV, or 41% of its mean size."}}, "decomposition_in_the_gas": {"method": "Single points in Gaussian bases in our DFT code, on PBE0-D3(BJ) structures, for the single steps that a search with the learned potential OrbMol-v2 found likeliest. Saddles have transition-state theory's rates, and bonds that break without one a ceiling, from rejoining at every collision. The rates are for 10 Pa of the vapour in 100 Pa of N2, and are forward ones alone, so less is lost where the products rejoin. Surfaces, chains and routes of several steps aren't counted, and can be far faster. Against 5 measured rates of silanes' and aluminium alkyls' eliminations at high pressure, the rates were off by a mean factor of 18.1 in ωB97M-V, 19.8 in PBE0-D3(BJ) and 86.0 in r²SCAN-D4. As free-energy barriers, in ωB97M-V, 8 differences between them of over 0.2 eV (0.68 on average) were 29% off, and 100% had the right sign. So ωB97M-V missed our pass mark (tenfold, with differences under 50% off and 85% right in sign). No transition metal's rate was checked, nor the slowing at low pressure. These rates aren't in the simulation.", "W(C6H6)2": {"fastest_at_400_°C": "W(C6H6)2 → W(C6H6) + C6H6", "log10 of a ceiling on the calculated channels' forward rate per second at 200, 300 and 400 °C": {"ωB97M-V": [-22.9, -15.5, -10.2], "PBE0-D3(BJ)": [-22.8, -15.4, -10.2], "r²SCAN-D4": [-22.5, -15.1, -10.0], "ωB97M(2)": [-27.0, -18.9, -13.1]}}, "HCHO": {"fastest_at_400_°C": "HCHO → CO + H2", "log10 of the calculated channels' forward rate per second at 200, 300 and 400 °C": {"ωB97M-V": [-27.2, -20.6, -16.0], "PBE0-D3(BJ)": [-26.6, -20.1, -15.5], "r²SCAN-D4": [-25.1, -18.9, -14.5], "ωB97M(2)": [-28.1, -21.3, -16.5], "CCSD(T)": [-27.1, -20.5, -15.9]}}}}, "simulated_growth": {"about": "Simulated every 25 °C. Growth is the metal's atoms a nm² in the last cycle, and counts from 0.15. It's unlimited, as in chemical vapour deposition, if it's over 30 or if a dose of the precursor by itself still deposits over a quarter as much after 200 to 1,900 s of it, on the shared steps, which lack any traps or routes that this cycle's add. That deposit may then still be changing, by tenfold or more. What one reactant deposits otherwise is named at about that share, and etching is a net loss of the metal. Such rates assume an endless supply of gas. Self-limited growth needn't be saturated, since the cycle may clear the residues that stop a reactant by itself. A window is where growth is self-limited, the metal's share of the deposit is within 9 at.% of the film's, the precursor doesn't go on depositing with its residues, and no foreign solid is named. One is named only if it's favoured at the end of every dose (in unlimited growth, of the precursor's), among the elements and the incomplete set of compounds, nearly all binary, that were calculated. The face also has to hold over one atom a nm² of each of its foreign elements, even if only in whole ligands, so a solid may be favoured within a window too. Of several, the one that gains most for each of its atoms is named, though another may be more stable. Where the cycles swing, and no solid passes that test in all of them, one that passes it in over half of them is named. All four functionals put every checked deposition from a halide, a carbonyl or RuO4 too far uphill, by about half of its enthalpy's mean size, so a lack of growth, or etching, may be false even where they agree.", "doubt": "The precursor's carbon has no sink in the model's main runs, so any that stays shuts the face, and limits the growth by assumption. A lack of deposition by the precursor alone, or a window's upper end, is therefore no sign that it's stable. In the other limit, if its carbon can also become graphite with no barrier, which may be too easy, the precursor alone first goes on depositing at 200 °C in rev-vdW-DF2. Only bare C atoms and chains become graphite, so any other fragments can jam the face, and delay that by over 100 K. Near or below the simulated amounts of O*, DFT's layers rebuild the face or react, so their saturation is unsure, and a real face may go on reacting.", "rev-vdW-DF2": {"outcomes": {"50 to 400 °C": "no growth of W, with solid C favoured", "425 to 450 °C": "no growth of W, with solid WC favoured", "475 to 650 °C": "self-limited growth, with solid WC favoured"}, "°C": [100, 150, 200, 250, 300, 350, 400], "W in a cycle": [0, 0, 0, 0, 0, 0, 0], "W from the precursor alone, with no sink for its carbon": [0, 0, 0, 0, 0, 0, 0], "W from the precursor alone, if its residues can form solids, and its carbon graphite, with no barrier": [0, 0, 3.9, 260, 720, 500, 290], "C left in broken ligands by its first dose": [8.3, 8.3, 8.3, 15, 14, 14, 14], "at_400_°C_where_the_cycles_give_no_growth": {"left_on_each_nm2": {"O*": 14, "C2*": 6.9}}}, "r²SCAN+rVV10": {"outcomes": {"50 to 100 °C": "no growth of W, with solid W17O47 favoured", "125 to 475 °C": "no growth of W, with solid C favoured", "500 to 550 °C": "no growth of W, with solid WC favoured", "575 to 650 °C": "self-limited growth, with solid WC favoured"}, "°C": [100, 150, 200, 250, 300, 350, 400], "W in a cycle": [0, 0, 0, 0, 0, 0, 0], "W from the precursor alone, with no sink for its carbon": [0, 0, 0, 0.021, 0, 0, 0], "W from the precursor alone, if its residues can form solids, and its carbon graphite, with no barrier": [0, 0, 0.024, 1.6, 90, 140, 100], "C left in broken ligands by its first dose": [8.3, 8.3, 8.3, 12, 13, 14, 14], "at_400_°C_where_the_cycles_give_no_growth": {"left_on_each_nm2": {"O*": 14, "CHCCHCHCCH*": 3.4, "C2*": 1.8, "H*": 0.09}}}, "optB88-vdW": {"outcomes": {"50 °C": "no growth of W, with solid W17O47 favoured", "75 to 400 °C": "no growth of W, with solid C favoured", "425 °C": "no growth of W, with solid WC favoured", "450 to 650 °C": "self-limited growth, with solid WC favoured"}, "°C": [100, 150, 200, 250, 300, 350, 400], "W in a cycle": [0, 0, 0, 0, 0, 0, 0], "W from the precursor alone, with no sink for its carbon": [0, 0, 0, 0, 0, 0, 0], "W from the precursor alone, if its residues can form solids, and its carbon graphite, with no barrier": [0, 1.4, 15, 140, 180, 120, 79], "C left in broken ligands by its first dose": [8.3, 14, 14, 14, 13, 13, 13], "at_400_°C_where_the_cycles_give_no_growth": {"left_on_each_nm2": {"O*": 14, "C2*": 7.0}}}, "RPBE": {"outcomes": {"50 to 375 °C": "no growth of W, with solid C favoured", "400 to 600 °C": "no growth of W, with solid WC favoured", "625 to 650 °C": "no growth of W"}, "°C": [100, 150, 200, 250, 300, 350, 400], "W in a cycle": [0, 0, 0, 0, 0, 0, 0], "W from the precursor alone, with no sink for its carbon": [0, 0, 0, 0, 0, 0, 0.0057], "W from the precursor alone, if its residues can form solids, and its carbon graphite, with no barrier": [0, 0, 0, 0, 0, 0, 0.0057], "where_the_layer_swings_from_cycle_to_cycle_so_that_the_last_ones'_mean_is_given": "100 °C", "C left in broken ligands by its first dose": [0, 0, 0, 0.0078, 0.019, 0.04, 0.078], "at_400_°C_where_the_cycles_give_no_growth": {"left_on_each_nm2": {"O*": 14, "C2*": 6.8, "C*": 0.051}}}, "rev-vdW-DF2, if every adsorbate crowds every other": {"50 to 150 °C": "no growth of W, with solid C favoured", "175 °C": "no growth of W, with solid W17O47 favoured", "200 to 325 °C": "no growth of W, with solid C favoured", "350 to 650 °C": "no growth of W, with solid W17O47 favoured"}}, "one_simulated_cycle": {"about": "Cycle 6 of rev-vdW-DF2's simulation at 475 °C, on each nm². Only the largest amounts are given.", "doses": [{"dose": "W(C6H6)2", "gases_given_off_less_taken_up": {"H2(g)": 0.64, "CO(g)": 0.59, "W(C6H6)2(g)": -0.2, "C6H6(g)": 0.19}, "left_after_its_purge": {"O*": 12, "C2*": 6.7, "C*": 0.21}}, {"dose": "HCHO", "gases_given_off_less_taken_up": {"HCHO(g)": -490000, "H2(g)": 490000, "CO(g)": 490000, "CO2(g)": 2.7, "C2H2(g)": 2.0, "CHCCHCHCCH(g)": 0.0073}, "left_after_its_purge": {"O*": 13, "C2*": 6.3, "C*": 0.22}}]}, "simulated_window_up_to_400_°C": {"rev-vdW-DF2": "none", "r²SCAN+rVV10": "none", "optB88-vdW": "none", "RPBE": "none", "agreement": "No functional has one.", "rev-vdW-DF2, if every adsorbate crowds every other": "none"}}